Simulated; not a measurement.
{"property": "binding energies and charge levels of a defect pair", "host": "diamond", "formula": "C", "space_group": "Fd-3m", "defect": "B on a site of C next to Sn on a site of C", "symbol": "B_C–Sn_C", "method": "The defects' values and the gaps are calculated by DFT, and not measured. The main ones are the hybrid HSE06's, with r²SCAN's beside them where those were obtained. The program is the DFT code, a plane-wave PAW code, at 420 eV, with one mean-value k-point in each supercell. In every functional the cell is held at r²SCAN's lattice, and the host's sites and the distances between them are r²SCAN's. At each charge r²SCAN relaxed many starts in the small cell (sites, bonds made or broken, spins and random moves), and the best of those in the main cell. HSE06 then relaxed the best few at the charges that might be stable, with further starts where a carrier might settle on one atom. In the main cell the lowest states' energies add r²SCAN's change from that k-point to a 2×2×2 mesh. Charged cells have Kumagai and Oba's correction (Phys. Rev. B 89, 195205), by our own code, with the static permittivity. Band edges are the perfect crystal's in the same functional, a hybrid's from a coarse mesh plus r²SCAN's change to a fine one, and they aren't shifted to the measured gap. As a check of the size, r²SCAN's lowest structures were relaxed again in the large cell. There is no spin–orbit coupling, dispersion term or vibrational energy. Each run's spin is collinear and fixed. Open shells with no net spin were tried only on dangling bonds in a covalent crystal, or where some moments had turned over by themselves. Holes on separate anions were mostly tried only with parallel spins, so their net spin is undecided.", "known_error": "Against 60 measured levels of pairs, most of them in Si and none a deep one in an oxide, this method's HSE06 missed by 0.09 eV on average and by at most 0.42, so close levels or spins may be in the wrong order, and 14 of the 60 came out metastable or at or beyond a band's edge. Against 18 measured binding energies HSE06 missed by 0.21 eV on average and by at most 0.74, nearly always binding too strongly. Other functionals' values weren't checked against measurements. Levels in wide-gap oxides and nitrides are probably less sure, since they move with the share of exact exchange. The large cell moved about 95% of r²SCAN's levels and bindings by 0.09 eV or less, though it tends to move a layered host's further. Searching 61 defects again, with three times the random moves, found a lower state in HSE06 for 5 of them, by 0.2 to 0.5 eV, and at 7 of 183 stable charges.", "definitions": "The two parts are nearest neighbours of their kinds of site, and an interstitial lies beside its partner or on an atom beside it. A binding energy is the separate parts' energy less the pair's, so it's positive where they attract. At a fixed charge the parts share it in the cheapest way that their counted states allow, which may leave a hole (h⁺) or an electron (e⁻) to the crystal. At a given Fermi level each has its own stable charge, and electrons come and go at that level. A neutral defect is the lowest of its neutral state and its charged ones with their carriers given to the crystal, at the band's edge or self-trapped. Each charge has the lowest sites, shape and spin that were found for it, so a level may join states on unlike sites. Levels are thermodynamic. Stable charges, structures and unlabelled values are HSE06's. A level at or just beyond an edge is of a localised state, and may lie inside the real gap, above all where HSE06's is too narrow. Another functional's values are for the same charges, from its own valence band, and may lie outside its own gap. They're left out where no such state was obtained in it, or its lowest isn't counted. A state isn't counted if a carrier has over 30% of its weight spread on the far half of the atoms, so shallow, hydrogen-like levels are missing, and such a donor or acceptor shows as charged across the gap. Nor is one in which the host breaks down at an extreme charge, by joining its anions with more holes than the parts bring or by further atoms leaving their sites, though most that have a milder charge's shape do count, as do most pairs with v_O at +2. Such states weren't searched in full. A state's energy is its cell's less the perfect cell's, with its electrons exchanged at the valence band's top and no reservoir for its atoms. Its nearest atoms are in Å from its middle. An atom's moment is the spin in its share of the cell, which can be a neighbour's dangling bond's. A small v is a vacancy.", "notes_with_values_in_HSE06_unless_they_name_another_method": ["Some of these results are doubtful; see the notes after them."], "band_gap_eV": {"HSE06": 5.3, "r2SCAN": 4.36}, "binding_energies": {"at_fixed_charge": [{"reaction": "B_C(-1) + Sn_C(0) + 2 h⁺ → B_C–Sn_C(+1)", "binding_eV": {"HSE06": 2.64}}, {"reaction": "B_C(-1) + Sn_C(0) + h⁺ → B_C–Sn_C(0)", "binding_eV": {"HSE06": 1.37}}, {"reaction": "B_C(-1) + Sn_C(0) → B_C–Sn_C(-1)", "binding_eV": {"HSE06": -1.07, "r2SCAN": -1.1, "r2SCAN_in_the_large_cell": -1.09}}], "by_fermi_level_in_HSE06": [{"fermi_level": "the valence band's top", "reaction": "B_C(-1) + Sn_C(0) → B_C–Sn_C(+1) + 2 e⁻", "binding_eV": {"HSE06": 2.64}}, {"fermi_level": "mid-gap", "reaction": "B_C(-1) + Sn_C(0) → B_C–Sn_C(-1)", "binding_eV": {"HSE06": -1.07}}, {"fermi_level": "the conduction band's bottom", "reaction": "B_C(-1) + Sn_C(0) → B_C–Sn_C(-1)", "binding_eV": {"HSE06": -1.07}}], "between_neutral_defects_in_HSE06": {"binding_eV": {"HSE06": 1.37}, "with_their_carriers_in_the_crystal": ["B_C(-1)"]}, "further_apart_in_r2SCAN": {"charge": -1, "about": "Some pairings beyond nearest neighbours, on the nearest pair's kinds of site, each relaxed once at its spin, with no search. A negative energy means that it's bound more strongly.", "pairings": [{"sites_apart_Å": 2.52, "energy_above_the_nearest_pair_eV": {"r2SCAN": -1.31}}, {"sites_apart_Å": 2.95, "energy_above_the_nearest_pair_eV": {"r2SCAN": -1.33}}, {"sites_apart_Å": 3.56, "energy_above_the_nearest_pair_eV": {"r2SCAN": -1.16}}]}}, "stable_charges_in_HSE06": [1, 0, -1], "charge_transition_levels": [{"transition": "(+1/0)", "above_valence_band_eV": {"HSE06": 1.27, "r2SCAN": 0.79, "r2SCAN_in_the_large_cell": 0.77}, "below_conduction_band_in_HSE06_eV": 4.03}, {"transition": "(0/-1)", "above_valence_band_eV": {"HSE06": 2.44, "r2SCAN": 2.02, "r2SCAN_in_the_large_cell": 2.02}, "below_conduction_band_in_HSE06_eV": 2.87}], "parts_alone": {"B_C": {"stable_charges_in_HSE06": [-1], "charge_transition_levels": []}, "Sn_C": {"stable_charges_in_HSE06": [0], "charge_transition_levels": []}}, "states": [{"method": "HSE06, with r²SCAN's change to the finer mesh in its energy", "charge": 1, "stable_for_fermi_levels_eV": [0.0, 1.27], "net_spin_μB": 0, "structure": "One Sn lies on a 4-fold site of C, with 6 C at 1.90 to 2.47 Å and 1 B at 2.02 Å. One B lies 0.60 Å from a 4-fold site of C, with 3 C at 1.54 Å and 1 Sn at 2.02 Å. Those two atoms are 2.02 Å apart.", "energy_eV": {"HSE06": -5669.676}, "of_which_Kumagai_Oba_correction_eV": 0.525, "nearest_atoms": ["Sn 0.58 -0.58 -0.58", "B -0.58 0.58 0.58", "C -1.16 1.16 -0.72", "C -1.16 -0.72 1.16", "C 0.72 1.16 1.16", "C 1.71 0.45 -1.71", "C -0.45 -1.71 -1.71", "C 1.71 -1.71 0.45", "C -2.05 2.05 0.25", "C -2.05 0.25 2.05", "C -0.25 2.05 2.05"]}, {"method": "HSE06, with r²SCAN's change to the finer mesh in its energy", "charge": 0, "stable_for_fermi_levels_eV": [1.27, 2.44], "net_spin_μB": 1, "structure": "One Sn lies on a 4-fold site of C, with 6 C at 1.89 to 2.55 Å and 1 B at 1.94 Å. One B lies 0.47 Å from a 4-fold site of C, with 3 C at 1.54 Å and 1 Sn at 1.94 Å. Those two atoms are 1.94 Å apart. Its largest moments, in μB, are 0.36 on B and 0.16 on Sn.", "energy_eV": {"HSE06": -5668.404}, "of_which_Kumagai_Oba_correction_eV": 0, "nearest_atoms": ["Sn 0.56 -0.56 -0.56", "B -0.56 0.56 0.56", "C 0.64 1.24 1.24", "C -1.24 1.24 -0.64", "C -1.24 -0.64 1.24", "C -0.50 -1.67 -1.67", "C 1.67 0.50 -1.67", "C 1.67 -1.67 0.50"]}, {"method": "HSE06, with r²SCAN's change to the finer mesh in its energy", "charge": -1, "stable_for_fermi_levels_eV": [2.44, 5.3], "net_spin_μB": 0, "structure": "One B lies 0.38 Å from a 4-fold site of C, with 3 C at 1.54 Å and 1 Sn at 1.88 Å. One Sn lies on a 4-fold site of C, with 1 B at 1.88 Å and 3 C at 1.89 Å. Those two atoms are 1.88 Å apart.", "energy_eV": {"HSE06": -5665.966}, "of_which_Kumagai_Oba_correction_eV": 0.088, "nearest_atoms": ["B 0.54 -0.54 0.54", "Sn -0.54 0.54 -0.54", "C -0.57 -1.30 1.30", "C 1.30 0.57 1.30", "C 1.30 -1.30 -0.57", "C 0.51 1.65 -1.66", "C -1.65 -0.51 -1.66", "C -1.65 1.66 0.51"]}], "search": {"charges_tried": [-3, -2, -1, 0, 1, 2, 3], "r2SCAN_relaxations_in_the_small_cell": 276, "r2SCAN_relaxations_in_the_main_cell": 7, "HSE06_relaxations": 5}, "host_crystal": {"lattice": "relaxed in r²SCAN", "primitive_cell_Å": ["0.0000 1.7800 -1.7800", "-1.7800 -1.7800 0.0000", "0.0000 1.7800 1.7800"], "atoms_Å": ["C -1.3350 0.4450 -1.3350", "C -0.4450 1.3350 1.3350"], "static_permittivity_in_r2SCAN_xx_yy_zz": [5.8, 5.8, 5.8], "supercells": {"small": {"atoms": 96, "nearest_image_Å": 8.7}, "main": {"atoms": 216, "nearest_image_Å": 10.7, "matrix": [[-3, 0, 3], [-3, 0, -3], [-3, -6, -3]], "k_point": [0.23, -0.23, -0.25]}, "large": {"atoms": 512, "nearest_image_Å": 14.2}}}, "notes_on_the_results": {"notes_with_values_in_HSE06_unless_they_name_another_method": ["B_C(0) has a state whose carrier is too diffuse for this cell (32% of it is on the far half of the atoms), which isn't counted. As the cell gives it, it would be stable by up to 0.30 eV, so a level near that band may be missing."]}, "run_times": ["search of many r²SCAN relaxations, four at a time, in the small cell, 10 runs (96 atoms): 183 to 575 s each on 16 vCPUs (AMD EPYC).", "r²SCAN relaxation, in the main cell, 11 runs: 29 to 86 s each on 8 vCPUs (AMD EPYC).", "HSE06 band edges, in the primitive cell (2 atoms): 8 s on 32 vCPUs (AMD EPYC).", "r²SCAN band edges, in the primitive cell, 2 runs (2 atoms): 6 to 27 s each on 32 vCPUs (AMD EPYC).", "HSE06 relaxation, in the main cell, 6 runs: 4 to 9 s each on one H100.", "r²SCAN single point, in the main cell on 2×2×2 k-points, 10 runs: 27 to 88 s each on 16 vCPUs (AMD EPYC).", "r²SCAN single point, in the main cell, 3 runs: 23 to 43 s each on 8 vCPUs (AMD EPYC).", "r²SCAN relaxation, in the large cell: 44 s on 32 vCPUs (AMD EPYC).", "r²SCAN relaxation, in the large cell, 3 runs: 5 to 8 s each on one H100."]}